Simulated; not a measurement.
{"formula": "Pd5Pt5In2", "space_group": "C2/m", "property": "plasma frequency and Fermi velocity", "method": {"name": "r²SCAN", "program": "The DFT code and BoltzTraP2 26.3.1", "known_error": "In our tests on 28 metals, its plasma frequencies missed the measured ones by 13% in the median and were mostly too high, most of all in the magnets Fe and FeSn, at 1.7 and 2.6 times the measured."}, "notes": ["BoltzTraP2 interpolated the bands from 6282 irreducible k-points. The sums over the Fermi surface are at 300 K, without spin–orbit coupling. The plasma frequency is Drude's, unscreened. All electrons are taken to have one mean free path λ, which isn't calculated. Correlations that make electrons heavier are left out."], "structure": {"cell": {"a": 12.012, "b": 3.968, "c": 8.904, "beta": 117.27}, "sites": [["Pd", "2a", 0, 0, 0], ["Pd", "4i", 0.0842, 0, 0.749], ["Pd", "4i", 0.1663, 0, 0.5012], ["Pt", "2d", 0, 0.5, 0.5], ["Pt", "4i", 0.2511, 0, 0.2491], ["Pt", "4i", 0.3316, 0, 0.0005], ["In", "4i", 0.4162, 0, 0.7493]], "relaxed_in": "r²SCAN", "starting_structure": "a calculated one from the Alexandria database"}, "values": {"plasma_frequency_eV": 4.38, "rms_fermi_velocity_1e5_m_per_s": 3.62, "resistivity_times_mean_free_path_1e-16_ohm_m2": 10.6, "lowest_plasma_frequency_eV": 3.72, "highest_plasma_frequency_eV": 4.84, "resistivity_times_mean_free_path_along_best_axis_1e-16_ohm_m2": 8.46, "resistivity_times_mean_free_path_along_worst_axis_1e-16_ohm_m2": 14.1}, "ground_state": {"method": "r²SCAN", "program": "dft", "energy_above_hull_meV_per_atom": 21, "magnetic_order": "none"}, "notes_on_the_results": {"notes": ["The plasma frequency is 4.84 eV along b, 4.50 at 10° from a and 3.72 at 10° from the normal to the ab plane, with a root mean square of 4.38. On their own k-mesh, these sums have 0.88 states per eV and atom at the Fermi level.", "The resistivity times λ is 8.46 × 10⁻¹⁶ Ω m² along b, 10.7 at 12° from a and 14.1 at 12° from the normal to the ab plane, with a harmonic mean of 10.6."]}, "run_times": {"this_property": ["r²SCAN single point with band energies, 18 runs (12 atoms, 240 k-points): from 17 s (bands at 124 k-points) to 42 s (bands at 785 k-points) on 16 vCPUs (AMD EPYC), summing to 9.3 min.", "BoltzTraP2, band interpolation and Boltzmann transport, 4 runs (12 atoms, 10 bands): from 6 s (124 irreducible k-points) to 23 s (2,235 irreducible k-points) on 4 vCPUs (Intel Xeon), summing to 44 s.", "BoltzTraP2, band interpolation and Boltzmann transport (12 atoms, 10 bands, 6,282 irreducible k-points): 1.9 min on 32 vCPUs (AMD EPYC).", "Together these used 3.5 vCPU-hours."]}}